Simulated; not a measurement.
{"formula": "RbK2Cu2Cl6", "space_group": "C2/m", "property": "Bader charges", "method": {"name": "r²SCAN+U+rVV10 (U = 3 eV on Cu), with Bader's analysis of the density", "program": "our DFT code", "known_error": "In our tests on over 100 crystals, our DFT code's and VASP's mean charges of an element differed by 0.01 e in the median, and by about 0.3 e at most, in perchlorates, where our DFT code's match a calculation with all the electrons."}, "notes": ["A Bader charge is not an oxidation state: in a salt it's usually smaller, and in an alloy it also counts how the atoms share the space.", "Our own script averages the atoms' charges, and gives any maximum of the density on a bond between two like atoms of a non-metal or metalloid to those atoms.", "Electrons between the atoms, as in an electride, count as an atom's unless the density has a maximum there.", "The remaining notes are on the crystal's structure and ground state.", "r²SCAN+U+rVV10 can choose the wrong magnetic order, or give one to a crystal that really has none."], "caution": "The crystal's structure or ground state is in some doubt; see the notes after the results.", "structure": {"cell": {"a": 10.084, "b": 7.031, "c": 9.336, "beta": 106.61}, "sites": [["Rb", "2a", 0, 0, 0], ["K", "4i", 0.1848, 0, 0.6119], ["Cu", "4i", 0.4812, 0, 0.1762], ["Cl", "4i", 0.3159, 0, 0.9607], ["Cl", "8j", 0.0515, 0.2443, 0.3179]], "relaxed_in": "r²SCAN+U+rVV10 (U = 3 eV on Cu)", "starting_structure": "a calculated one from the Alexandria database"}, "values": {"mean_charges_e": {"Rb": 0.88, "K": 0.86, "Cu": 0.78, "Cl": -0.69}, "mean_basin_volumes_Å3": {"Rb": 28.1, "K": 20.8, "Cu": 14.7, "Cl": 33.2}}, "ground_state": {"method": "r²SCAN+U+rVV10", "program": "our DFT code", "energy_above_hull_meV_per_atom": 74, "magnetic_order": "ferromagnetic", "kind_of_order_is_decided_in_this_method": false}, "notes_on_the_results": {"notes": ["The basins leave out 6% of the cell, where the density is under 0.001 electrons per bohr³.", "The remaining notes are on the crystal's structure and ground state.", "The magnetic order is undecided, since the lowest states are too close to rank with confidence.", "The ground state's Fermi level lies about 0.2 eV above a gap of about 0.5 eV, with 1 electron between them for every 11 atoms, and about 0.3 eV below a gap of about 3.5 eV, with 1 hole between them for every 11 atoms.", "The crystal comes out as a metal with its U, which suits insulators: a U favours moments, and an order of charges or orbitals that would open a gap can be missed."]}, "run_times": {"this_property": ["Our DFT code, r²SCAN+U+rVV10 single point with Bader charges (11 atoms, 384 k-points, spin-polarised): 62 s on 16 vCPUs (Intel Xeon)."]}}